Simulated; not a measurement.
{"formula": "BaHgGeSe4", "space_group": "Ama2", "property": "refractive index and optical absorption", "method": {"name": "r²SCAN+rVV10 by independent particles, moved to HSE06's gap, without excitons, local fields, phonons or spin–orbit coupling", "program": "dft", "known_error": "In our tests on 54 crystals with direct gaps over 1.2 eV, it missed the refractive index measured below the gap by 3% on average, while Abbe numbers were about a quarter too high, and absorption near the edge was often only half the measured."}, "notes": ["If p, d or f levels of Hg form a band edge, spin–orbit coupling mixes them, which can brighten a weak or forbidden transition, though not one that parity forbids, and can shrink the spread between polarisations.", "The onsets share the error of HSE06's gap. In our tests on 150 semiconductors to which it gave 1 to 4 eV, HSE06 missed the measured gap by 0.3 eV on average, and was up to about 1 eV too narrow in ionic ones.", "Coordinates of k are in the reciprocal axes of the conventional cell.", "The remaining notes are on the crystal's structure and ground state.", "The gap in r²SCAN+rVV10 is typically 20 to 30% too narrow, by our tests."], "structure": {"cell": {"a": 11.247, "b": 11.048, "c": 6.732}, "sites": [["Ba", "4a", 0, 0, 0], ["Hg", "4b", 0.25, 0.1703, 0.4333], ["Ge", "4b", 0.25, 0.2837, 0.9789], ["Se", "4b", 0.25, 0.0985, 0.7939], ["Se", "4b", 0.25, 0.4383, 0.745], ["Se", "8c", 0.0826, 0.2721, 0.1927]], "relaxed_in": "r²SCAN+rVV10", "starting_structure": "a measured one from the Crystallography Open Database"}, "values": {"refractive_index_at_long_wavelengths": 2.53, "electronic_permittivity": 6.38, "refractive_index_at_589_nm": 2.76, "refractive_index_at_589_nm_by_polarisation": {"along a": 2.65, "along b": 2.7, "along c": 2.92}, "birefringence_at_long_wavelengths": 0.232, "birefringence_at_589_nm": 0.276, "abbe_number": null, "onset_of_direct_absorption_at_1_per_μm_eV": 2.64, "onset_above_band_gap_eV": 0.52, "onset_of_direct_absorption_at_10_per_μm_eV": 3.04, "direct_absorption_at_589_nm_per_μm": 0, "efficiency_of_an_ideal_solar_cell_0.5_μm_thick_by_direct_absorption_percent": 9.7}, "measured": ["The measured optical gap is 2.49 eV, at an unstated temperature, taken here to be of the form with space group Ama2 (quoted by Wang et al., Inorganic Chemistry Frontiers, 2023).", "A measured optical gap includes the effect of vibrations, which usually narrow it, by as much as 1 eV in the widest gaps. The exciton's binding lowers it too, and only some calculations include that. It can lie above a calculated one where the gap is indirect or forbidden, or where it is read from a Tauc plot, which depends on the kind of transition that is assumed."], "ground_state": {"method": "r²SCAN+rVV10", "program": "dft", "energy_above_hull_meV_per_atom": 0, "magnetic_order": "none"}, "notes_on_the_results": {"notes": ["Every transition is moved up by 0.57 eV, which makes the least direct gap 2.12 eV, as in HSE06. That is also its band gap.", "The transition across r²SCAN+rVV10's least direct gap, at the zone-boundary point k = (0, 1, 0), is forbidden or nearly so: its Kane energy 2|p|²/m is under 0.01 eV. The first transition at that point whose mean Kane energy is 1 eV or more lies 1.83 eV higher.", "Direct absorption that is under 1 per μm, but can still matter in a thick piece, begins at the least direct gap of 2.12 eV.", "Some polarisation reaches 1 per μm at 2.41 eV, and at 2.79 eV all of them do, a spread of 0.38 eV. By axis, it is first reached at 2.41 eV along a, 2.79 eV along b and 2.78 eV along c.", "Up to 9 eV, the mean ε₂, smoothed, has peaks of 8.1 at 4.1 eV and 9.1 at 6.4 eV.", "The mean index rises by 0.2559 from 656 to 486 nm, for an Abbe number of 6.9, which doesn't count, since the crystal absorbs at or near those wavelengths.", "Sunlight (AM1.5G) offers 12.1 mA/cm² above the band gap of 2.12 eV, of which a film 500 nm thick on a mirror, with no reflection at its front, absorbs 5.8. With only the radiative loss of a perfect absorber with that gap, a film's efficiency would be 9.7%."]}, "run_times": {"this_property": ["HSE06 single point with band energies (14 atoms, 24 k-points, bands at 3 k-points): 41 s on 16 vCPUs (AMD EPYC).", "r²SCAN+rVV10 single point with independent-particle optics, 2 runs (14 atoms, 48 k-points): 85 s (1 k-point for the optics, 37 empty bands) and 15 min (84 empty bands) on 4 vCPUs (AMD EPYC).", "Together these used 77 vCPU-minutes."]}}